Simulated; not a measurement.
{"formula": "K6MgO4", "space_group": "P6_3mc", "property": "refractive index and optical absorption", "method": {"name": "r²SCAN by independent particles, moved to HSE06's gap, without excitons, local fields, phonons or spin–orbit coupling", "program": "dft", "known_error": "In our tests on 54 crystals with direct gaps over 1.2 eV, it missed the refractive index measured below the gap by 3% on average, while Abbe numbers were about a quarter too high, and absorption near the edge was often only half the measured."}, "notes": ["The onsets share the error of HSE06's gap. In our tests on 150 semiconductors to which it gave 1 to 4 eV, HSE06 missed the measured gap by 0.3 eV on average, and was up to about 1 eV too narrow in ionic ones.", "The remaining notes are on the crystal's structure and ground state.", "The gap in r²SCAN is typically 20 to 30% too narrow, by our tests."], "structure": {"cell": {"a": 8.451, "c": 6.571}, "sites": [["K", "6c", 0.1444, 0.8556, 0], ["K", "6c", 0.4645, 0.5355, 0.322], ["Mg", "2b", "1/3", "2/3", 0.717], ["O", "2b", "1/3", "2/3", 0.0219], ["O", "6c", 0.2016, 0.7984, 0.6172]], "relaxed_in": "r²SCAN", "starting_structure": "a calculated one from the Materials Project"}, "values": {"refractive_index_at_long_wavelengths": 1.69, "electronic_permittivity": 2.84, "refractive_index_at_589_nm": 1.73, "birefringence_at_long_wavelengths": 0.002, "birefringence_at_589_nm": 0.002, "abbe_number": 20, "onset_of_direct_absorption_at_1_per_μm_eV": 3.45, "onset_above_band_gap_eV": 0.3, "onset_of_direct_absorption_at_10_per_μm_eV": 3.88, "direct_absorption_at_589_nm_per_μm": 0, "efficiency_of_an_ideal_solar_cell_0.5_μm_thick_by_direct_absorption_percent": 1.4}, "ground_state": {"method": "r²SCAN", "program": "dft", "energy_above_hull_meV_per_atom": 0, "magnetic_order": "none"}, "notes_on_the_results": {"notes": ["Every transition is moved up by 0.90 eV, which makes the least direct gap 3.14 eV, as in HSE06. That is also its band gap.", "The transition across r²SCAN's least direct gap, at Γ, is forbidden or nearly so: its Kane energy 2|p|²/m is under 0.01 eV. The first transition at that point whose mean Kane energy is 1 eV or more lies 0.35 eV higher.", "Direct absorption that is under 1 per μm, but can still matter in a thick piece, begins at the least direct gap of 3.14 eV.", "The polarisations' onsets lie close together: their spread, from where one reaches 1 per μm to where all do, is 0.08 eV.", "Up to 10 eV, the mean ε₂, smoothed, has peaks of 1.1 at 4.2 eV and 3.2 at 8.6 eV.", "Sunlight (AM1.5G) offers 1.2 mA/cm² above the band gap of 3.14 eV, of which a film 500 nm thick on a mirror, with no reflection at its front, absorbs 0.5. With only the radiative loss of a perfect absorber with that gap, a film's efficiency would be 1.4%."]}, "run_times": {"this_property": ["HSE06 single point with band energies (22 atoms, 36 k-points, bands at 2 k-points): 93 s on 16 vCPUs (Intel Xeon).", "r²SCAN single point with independent-particle optics, 2 runs (22 atoms, 80 k-points): 30 s (1 k-point for the optics, 35 empty bands) and 10 min (80 empty bands) on 4 vCPUs (AMD EPYC).", "Together these used 67 vCPU-minutes."]}}